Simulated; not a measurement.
{"formula": "RbYTe2", "space_group": "P6_3/mmc", "property": "surface energy and band edges", "of": {"face": "(1 0 -1 1)", "termination": "half a plane of Y, with Rb at 0.31 Å beneath it as cut"}, "method": {"name": "r²SCAN+rVV10 on a slab, with HSE06 for the band edges that are marked so", "program": "dft", "known_error": "In our tests on ten faces, ionisation energies were on average 0.4 eV off in HSE06 and 0.8 in r²SCAN, and up to 1.1 and 1.7 too low (MgO), and seven faces' affinities 0.3 and 0.4 eV off on average, and up to 0.9 and 1.2; the surface energy is untested."}, "notes": ["The cut leaves half of one plane on each side, and a face that ends in a whole plane can have very different values.", "The cut breaks 6.4 Y–Te (3.10 Å) and 5.1 Rb–Te (3.61 Å) bonds per nm², for the two new faces together.", "The slab is bare and stoichiometric. A learned potential (PET-OMat) chose its cut and starting positions, from which r²SCAN+rVV10 relaxed it, with its middle held. A reconstruction may have been missed.", "The remaining notes are on the crystal's structure and ground state.", "The gap in r²SCAN+rVV10 is typically 20 to 30% too narrow, by our tests.", "With spin–orbit coupling a gap in r²SCAN+rVV10 is usually too narrow, so it needn't be nearer the real one than the gap without."], "caution": "Some of these results are doubtful; see the notes after them.", "values": {"surface_energy_J_per_m2": 0.62, "ionisation_energy_eV": 3.83, "electron_affinity_eV": 2.17, "ionisation_energy_hse06_eV": 4.0, "electron_affinity_hse06_eV": 1.97, "gap_at_face_eV": 1.65, "tensile_surface_stress_averaged_over_directions_N_per_m": -0.1, "outer_atoms_move_out_from_slab_middle_A": {"Y": -0.66}}, "structure": {"cell": {"a": 4.48, "c": 16.929}, "sites": [["Rb", "2c", "1/3", "2/3", 0.25], ["Y", "2a", 0, 0, 0], ["Te", "4f", "1/3", "2/3", 0.6009]], "relaxed_in": "r²SCAN+rVV10", "starting_structure": "a calculated one from the Materials Project", "slab": {"atoms": 80, "thickness_A": 18.9, "surface_cell": {"a": 8.96, "b": 17.51, "gamma": 82.7}}}, "ground_state": {"method": "r²SCAN+rVV10", "program": "dft", "energy_above_hull_meV_per_atom": 0, "magnetic_order": "none"}, "notes_on_the_results": {"notes": ["The values leave out spin–orbit coupling, which takes the crystal's gap from 1.65 to 1.37 eV, and can move both band edges.", "Another cut of this face, which the learned potential puts about as low or lower, wasn't calculated to the end or failed a check."]}, "run_times": {"this_property": ["The learned potential PET-OMat, first guess at the structure, which DFT may not use (8 atoms): 10 s on 4 vCPUs (AMD EPYC).", "The learned potential PET-OMat, screening and relaxations of candidate slabs, 3 runs (at most 128 atoms): from 23 s (1 face) to 5.5 min (13 faces) on 16 vCPUs (AMD EPYC), summing to 7.2 min.", "r²SCAN+rVV10 relaxation in a fixed cell, 2 runs (cell with vacuum, 4 steps): 17 s (16 atoms, 12 k-points) and 2.0 min (24 atoms, 4 k-points) on 4 vCPUs (AMD EPYC).", "r²SCAN+rVV10 relaxation in a fixed cell, 4 runs (cell with vacuum): from 18 s (40 atoms, 4 k-points, 5 steps) to 1.9 min (48 atoms, 2 k-points, 6 steps) on 16 vCPUs, summing to 3.4 min.", "r²SCAN+rVV10 single point, 8 runs: from 9 s (8 atoms, 70 k-points) to 58 s (16 atoms, 15 k-points, cell with vacuum) on 4 vCPUs, summing to 3.1 min.", "r²SCAN+rVV10 single point, 8 runs: from 15 s (32 atoms, 15 k-points, cell with vacuum) to 2.5 min (40 atoms, 52 k-points, cell with vacuum) on 16 vCPUs, summing to 8.1 min.", "r²SCAN+rVV10 single point with band energies, 3 runs (cell with vacuum): from 50 s (32 atoms, 15 k-points, bands at 26 k-points) to 2.9 min (80 atoms, 6 k-points, bands at 17 k-points) on 16 vCPUs (AMD EPYC), summing to 4.5 min.", "r²SCAN+rVV10 single point with band energies (8 atoms, 50 k-points, bands at 1 k-point): 7 s on 4 vCPUs (Intel Xeon).", "HSE06 single point with band energies (8 atoms, 50 k-points, bands at 2 k-points): 15 s on 16 vCPUs (AMD EPYC 9R45).", "HSE06 single point, 3 runs (cell with vacuum): from 25 s (24 atoms, 3 k-points) to 1.8 min (48 atoms, 2 k-points) on 16 vCPUs, summing to 3.0 min.", "Together these used 7.5 vCPU-hours.", "These runs were for 4 cuts of its faces together."]}}